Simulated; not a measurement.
{"formula": "MgHgTe2", "space_group": "R3m", "property": "surface energy and band edges", "of": {"face": "(0 1 -1 8)", "terminations": ["HgTe (out of MgHgTe2), with MgHgTe2 at 2.28 Å beneath it as cut", "MgTe (out of MgHgTe2), with MgHgTe2 at 2.28 Å beneath it as cut"]}, "method": {"name": "r²SCAN+rVV10 on a slab, with HSE06 for the band edges that are marked so", "program": "dft", "known_error": "In our tests on ten faces, ionisation energies were on average 0.4 eV off in HSE06 and 0.8 in r²SCAN, and up to 1.1 and 1.7 too low (MgO), and seven faces' affinities 0.3 and 0.4 eV off on average, and up to 0.9 and 1.2; the surface energy is untested."}, "notes": ["The cut shares one plane's atoms unevenly between the two sides, and a face that ends in a whole plane can have very different values.", "The cut breaks 5.0 Hg–Te (2.82 to 2.84 Å) and 1.7 Mg–Te (2.78 Å) bonds per nm², for the two new faces together.", "The slab's two sides differ, so its energy and stress are their means, and any pair of numbers is in the order of the terminations.", "The slab is bare and stoichiometric. A learned potential (PET-OMat) chose its cut and starting positions, from which r²SCAN+rVV10 relaxed it, with its middle held. A reconstruction may have been missed.", "The remaining notes are on the crystal's structure and ground state.", "The ground state's two gaps alone don't show whether spin–orbit coupling has inverted the bands.", "Without spin–orbit coupling, a narrow gap in r²SCAN+rVV10 of a compound of Sb, Te, Hg or Tl can be too wide as well as too narrow.", "With spin–orbit coupling a gap in r²SCAN+rVV10 is usually too narrow, unless the bands are inverted, so it needn't be nearer the real one than the gap without."], "caution": "Some of these results are doubtful; see the notes after them.", "values": {"mean_surface_energy_J_per_m2": 0.4, "ionisation_energy_eV": [5.58, 5.64], "electron_affinity_eV": [4.96, 5.02], "ionisation_energy_hse06_eV": [5.8, 5.88], "electron_affinity_hse06_eV": [4.78, 4.85], "mean_tensile_surface_stress_averaged_over_directions_N_per_m": 0.2, "outer_atoms_move_out_from_slab_middle_A": [{"Hg": -0.59, "Te": 0.22}, {"Te": 0.17, "Mg": -0.69}]}, "structure": {"cell": {"a": 4.598, "c": 22.305}, "sites": [["Mg", "3a", 0, 0, 0], ["Hg", "3a", 0, 0, 0.4982], ["Te", "3a", 0, 0, 0.371], ["Te", "3a", 0, 0, 0.8747]], "relaxed_in": "r²SCAN+rVV10", "starting_structure": "a calculated one from the Alexandria database", "slab": {"atoms": 40, "thickness_A": 22.8, "surface_cell": {"a": 4.6, "b": 12.96, "gamma": 90.0}}}, "ground_state": {"method": "r²SCAN+rVV10", "program": "dft", "energy_above_hull_meV_per_atom": 11, "magnetic_order": "none"}, "notes_on_the_results": {"notes": ["The surface stress isn't converged with thickness: a thinner slab gives -0.2 N/m.", "The values leave out spin–orbit coupling, which takes the crystal's gap from 0.63 to 0.39 eV, and can move both band edges. If it inverts the bands, the real face may have states that cross the gap.", "Another cut of this face gives 0.35 J/m², as the mean of its two sides."]}, "run_times": {"this_property": ["The learned potential PET-OMat, first guess at the structure, which DFT may not use (4 atoms): 9 s on 4 vCPUs (Intel Xeon).", "The learned potential PET-OMat, screening and relaxations of candidate slabs, 4 runs (at most 128 atoms): from 18 s (1 face) to 3.4 min (12 faces) on 16 vCPUs, summing to 4.8 min.", "r²SCAN+rVV10 single point, 16 runs: from 21 s (28 atoms, 8 k-points, cell with vacuum) to 4.0 min (56 atoms, 36 k-points, cell with vacuum) on 16 vCPUs, summing to 22 min.", "r²SCAN+rVV10 single point, 8 runs: from 18 s (4 atoms, 240 k-points) to 5.0 min (40 atoms, 16 k-points, cell with vacuum) on 4 vCPUs, summing to 14 min.", "r²SCAN+rVV10 relaxation in a fixed cell, 2 runs (28 atoms, cell with vacuum): 98 s (10 k-points, 4 steps) and 4.6 min (9 k-points, 5 steps) on 4 vCPUs.", "r²SCAN+rVV10 relaxation in a fixed cell, 6 runs (cell with vacuum): from 41 s (28 atoms, 10 k-points, 4 steps) to 4.0 min (56 atoms, 9 k-points, 7 steps) on 16 vCPUs (AMD EPYC), summing to 9.5 min.", "r²SCAN+rVV10 single point with band energies, 4 runs (cell with vacuum): from 1.8 min (40 atoms, 21 k-points, bands at 18 k-points) to 3.5 min (56 atoms, 16 k-points, bands at 14 k-points) on 16 vCPUs (AMD EPYC), summing to 9.5 min.", "r²SCAN+rVV10 single point with band energies, 2 runs (4 atoms, bands at 1 k-point): 6 s (108 k-points) and 10 s (196 k-points) on 4 vCPUs (AMD EPYC).", "HSE06 single point (4 atoms, 108 k-points): 14 s on 16 vCPUs (Intel Xeon).", "HSE06 single point, 3 runs (28 atoms, cell with vacuum): from 20 min (9 k-points) to 25 min (8 k-points) on 16 vCPUs (AMD EPYC), summing to 69 min.", "HSE06 single point (40 atoms, 4 k-points, cell with vacuum): 24 min on 32 vCPUs (AMD EPYC).", "Together these used 45 vCPU-hours.", "These runs were for 5 cuts of its faces together."]}}